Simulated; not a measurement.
{"formula": "Y2O2(O2)", "space_group": "C2/m", "property": "thermal expansion", "method": {"name": "the quasi-harmonic approximation to first order (Grüneisen's relation), by finite displacements in r²SCAN", "program": "The DFT code for the forces and stresses, with our own scripts for the phonons and their sums", "known_error": "In our test of r²SCAN on 31 insulators without moments, mostly simple and all bonded in three dimensions, which left out unsettled results, the mean coefficient near 300 K was typically 9% from the measured one, and nine in ten were within 20%."}, "notes": ["Wavevectors q are in the reciprocal axes of the conventional cell.", "The remaining notes are on the crystal's structure and ground state.", "The gap in r²SCAN is typically 20 to 30% too narrow, by our tests."], "caution": "Some of these results are doubtful; see the notes after them.", "structure": {"cell": {"a": 6.697, "b": 3.751, "c": 6.188, "beta": 96.79}, "sites": [["Y", "4i", 0.1875, 0, 0.2294], ["O", "4i", 0.1477, 0, 0.8546], ["O", "4i", 0.4104, 0, 0.559]], "relaxed_in": "r²SCAN", "starting_structure": "a calculated one from the Open Quantum Materials Database"}, "values": {"mean_linear_expansion_at_300_K_1e-6_per_K": null}, "ground_state": {"method": "r²SCAN", "program": "dft", "energy_above_hull_meV_per_atom": 1, "magnetic_order": "none"}, "notes_on_the_results": {"notes": ["The expansion isn't settled, since at the wavevectors that were sampled some modes change so steeply with strain that by 300 K the terms which this first-order theory leaves out are large. The mode most at fault lies at 47 cm⁻¹, with 75% of its kinetic energy on Y, and has a Grüneisen parameter of −3.1. Taken at face value it gives a mean linear coefficient of −0.4 × 10⁻⁶/K. The numbers that follow may be far off, and aren't counted as results. The phonons are frozen waves at 34 special wavevectors, in supercells of up to 36 atoms, with the crystal pulled and pushed by up to 0.8%. As a check, a set that samples the zone more coarsely (10 special wavevectors, in supercells of up to 24 atoms) gives a mean coefficient of −0.2 × 10⁻⁶/K and a mean Grüneisen parameter of −0.03, both at 300 K. In one direction the two sets' coefficients differ by up to 4.8 × 10⁻⁶/K. Both sets were chosen by the learned potentials PET-OMAD and PET-MAD, which give 7.6 and 8.5 × 10⁻⁶/K for the mean coefficient at 300 K, on structures that the potentials relaxed and DFT didn't.", "At 300 K the mean linear coefficient is −0.4 × 10⁻⁶/K: −150 along a, 113 along b and 49.4 along c. The mean coefficient is −2.8 at 100 K and −1.6 at 200 K. By 400 K its length in one direction has changed by over 1.7%, beyond which this first-order theory isn't trusted. At face value, and if the crystal stays solid, it gives 0.1 at 400 K, 0.4 at 500 K, 0.7 at 700 K, 0.9 at 1000 K, 0.9 at 1300 K and an average of 0.5 from 300 to 1000 K, which isn't counted as a result. The modes and the stiffness are kept as at 0 K, so above 300 K a real crystal's coefficient usually rises further than these do.", "At 300 K the coefficient is the mean Grüneisen parameter, −0.05, times the heat capacity, 2.53 J/(K cm³), over three times the bulk modulus, 103.1 GPa by Reuss's bound, all at the volume that zero-point motion gives at 0 K. The first two multiply to the thermal pressure coefficient, by which the pressure rises at fixed volume: −0.14 MPa/K. The full quasi-harmonic approximation, which lets the crystal soften as it swells, runs away by 300 K. Here the full approximation takes each frequency as a straight line in the strain. In our test on seven cubic crystals, a fifth to a third of its rise over the first-order value came from that simplification.", "The lowest third of the modes, at 168 cm⁻¹ on average and with 79% of their kinetic energy on Y, have a Grüneisen parameter of −1.26, and add −4.1 × 10⁻⁶/K to the mean coefficient. For the middle third (319 cm⁻¹, 83% on O) those are 0.08 and 0.2, and for the highest (535 cm⁻¹, 96% on O) 1.65 and 3.4. In the coarser set of wavevectors the parameters differ from these by up to 0.08, and the frequencies by up to 1%.", "Modes with a negative Grüneisen parameter, which stiffen as the crystal swells, take 6.9 × 10⁻⁶/K from the mean coefficient, which is more than the rest adds. They lie at 184 cm⁻¹ on average, with 58% of their kinetic energy on Y.", "In so low a symmetry the expansion's principal directions needn't be the cell's axes. The three principal coefficients are −172, 58.1 and 113 × 10⁻⁶/K at 300 K. The lowest lies at 18° to a, 90° to b and 79° to c, and the highest at 90° to a, 0° to b and 90° to c. At that rate β changes by +6.39° for each 1000 K.", "Zero-point motion changes the static crystal's volume by +0.57%, and warming to 300 K by a further −0.14%, which makes 12.92 Å³ per atom. The bulk modulus, 142.1 GPa in the static crystal, changes far more steeply with that than a crystal's usually does. So it isn't given when warm, and the coefficients, which are divided by it, are less sure. The heat capacity at 300 K is 19.7 J/(K·mol of atoms) at constant volume, and 19.7 at constant pressure.", "The calculated modes' frequencies follow, in cm⁻¹ at the volume of 0 K, with each one's Grüneisen parameter under an even pressure in brackets. At q = (0, 0, 1/6), which stands for 1.9% of the zone: 35 (−1.37), 36 (−1.63), 58 (0.84), 132 (−3.42), 135 (0.53), 233 (−2.97), 251 (−0.03), 268 (−1.78), 331 (−2.39), 365 (1.74), 402 (4.01), 418 (2.32), 427 (0.32), 442 (4.37), 456 (0.84), 461 (1.84), 555 (0.37), 888 (−0.65). At q = (0, 0, 1/2), which stands for 0.9% of the zone: 80 (−3.49), 81 (−3.18), 116 (2.25), 120 (−1.13), 156 (0.75), 182 (−0.16), 233 (−2.46), 267 (−1.66), 326 (−2.18), 364 (1.43), 404 (4.58), 425 (2.74), 428 (0.26), 441 (4.09), 457 (0.84), 467 (0.90), 552 (0.48), 887 (−0.65). At q = (1/3, 0, −1/6), which stands for 1.9% of the zone: 46 (−9.30), 64 (2.24), 126 (−1.55), 147 (1.88), 162 (−2.95), 243 (−0.49), 275 (−0.66), 277 (−1.25), 299 (−0.42), 338 (−2.30), 365 (1.25), 391 (4.08), 405 (1.74), 437 (1.12), 443 (4.50), 505 (0.72), 575 (0.68), 885 (−0.53). At q = (1/3, 0, −1/2), which stands for 1.9% of the zone: 94 (−1.22), 99 (−5.80), 115 (−2.28), 132 (2.97), 186 (−0.89), 203 (0.40), 243 (−3.05), 276 (−1.15), 326 (−0.43), 346 (1.34), 364 (1.28), 393 (4.33), 416 (0.60), 424 (0.63), 442 (4.27), 526 (0.79), 555 (0.52), 885 (−0.53). At q = (1/3, 0, 1/6), which stands for 1.9% of the zone: 74 (−2.93), 78 (5.00), 111 (−1.45), 142 (0.73), 172 (−0.65), 238 (−0.73), 260 (−2.62), 278 (−1.31), 329 (−1.49), 348 (2.21), 359 (1.02), 390 (0.58), 397 (4.73), 440 (1.56), 442 (4.15), 515 (0.36), 574 (0.92), 885 (−0.53). At q = (2/3, 0, −1/6), which stands for 1.9% of the zone: 100 (−2.54), 109 (4.20), 166 (2.88), 192 (−1.58), 210 (−4.03), 240 (−0.21), 255 (−3.11), 297 (0.21), 300 (1.38), 343 (−0.89), 354 (1.19), 378 (3.26), 386 (1.24), 407 (1.36), 441 (4.54), 519 (0.18), 562 (0.47), 880 (−0.27). At q = (2/3, 0, −1/2), which stands for 1.9% of the zone: 120 (−3.41), 123 (1.91), 149 (−0.37), 156 (3.17), 222 (−3.09), 246 (−1.16), 263 (−2.26), 289 (1.35), 294 (0.33), 353 (−0.09), 363 (3.21), 372 (1.46), 380 (0.36), 404 (1.13), 441 (4.55), 531 (0.29), 553 (0.43), 879 (−0.28). At q = (2/3, 0, 1/6), which stands for 1.9% of the zone: 117 (4.79), 134 (1.44), 162 (2.04), 171 (−1.93), 201 (−3.25), 249 (−0.48), 264 (−4.25), 299 (−0.14), 321 (0.00), 343 (1.54), 347 (1.54), 365 (1.04), 384 (3.57), 411 (1.23), 440 (4.29), 529 (0.37), 555 (0.26), 879 (−0.28). At q = (1, 0, −1/6), which stands for 1.9% of the zone: 129 (4.41), 139 (−0.75), 174 (2.89), 188 (−1.03), 232 (−3.33), 254 (−1.73), 256 (−4.05), 309 (0.91), 310 (1.02), 342 (1.99), 349 (1.20), 375 (2.09), 378 (1.53), 393 (0.73), 439 (4.51), 519 (0.18), 549 (0.06), 877 (−0.13). At q = (1, 0, 1/2), which stands for 0.9% of the zone: 137 (−2.87), 138 (2.95), 160 (0.87), 166 (3.01), 241 (−2.13), 271 (−1.81), 275 (0.77), 282 (−2.63), 303 (1.59), 360 (4.37), 361 (1.00), 364 (−0.68), 366 (−0.70), 394 (1.69), 440 (4.68), 521 (−0.03), 548 (0.40), 876 (−0.15). At q = (1/6, 1/6, 1/6), which stands for 3.7% of the zone: 43 (−15), 70 (0.57), 137 (1.33), 145 (−1.63), 169 (0.29), 237 (−0.52), 239 (−2.27), 277 (−1.96), 309 (0.06), 343 (−0.22), 373 (1.77), 397 (3.07), 405 (1.29), 438 (1.48), 456 (2.28), 499 (1.35), 578 (1.87), 886 (−0.59). At q = (1/6, 1/6, −1/2), which stands for 3.7% of the zone: 87 (−5.07), 110 (−0.44), 118 (1.02), 131 (−0.97), 189 (0.00), 202 (0.42), 236 (−2.35), 269 (−1.97), 322 (1.87), 333 (−1.31), 376 (2.10), 403 (3.98), 419 (1.76), 424 (0.42), 455 (1.69), 517 (1.36), 554 (1.38), 886 (−0.60). At q = (1/6, 1/6, −1/6), which stands for 3.7% of the zone: 66 (−2.17), 68 (−0.66), 120 (−0.32), 139 (−3.59), 170 (0.44), 236 (−2.46), 249 (−0.03), 290 (−0.66), 304 (−0.65), 344 (−1.06), 357 (0.11), 402 (4.12), 408 (1.95), 441 (1.67), 454 (1.61), 506 (1.77), 565 (1.68), 886 (−0.60). At q = (1/2, 1/6, −1/6), which stands for 3.7% of the zone: 75 (−11), 109 (0.69), 163 (−1.21), 179 (0.18), 203 (−0.40), 241 (−0.33), 251 (−3.05), 283 (−0.45), 312 (0.94), 328 (−1.12), 358 (−0.01), 380 (3.02), 389 (2.17), 419 (1.29), 450 (3.40), 521 (0.94), 560 (1.07), 882 (−0.40). At q = (1/2, 1/6, −1/2), which stands for 3.7% of the zone: 118 (−2.36), 121 (−2.24), 139 (−0.12), 147 (−1.32), 223 (−0.53), 230 (0.29), 245 (−2.99), 284 (−0.42), 297 (2.29), 337 (−0.77), 363 (−0.34), 389 (3.34), 393 (2.31), 406 (0.78), 447 (3.12), 539 (0.85), 546 (0.96), 882 (−0.41). At q = (1/2, 1/6, 1/6), which stands for 3.7% of the zone: 92 (−5.92), 119 (1.24), 163 (−0.72), 175 (0.22), 201 (−0.03), 233 (0.18), 255 (−3.17), 282 (−1.12), 310 (1.61), 344 (−0.75), 359 (0.62), 368 (0.84), 388 (3.82), 417 (1.25), 448 (3.51), 524 (0.66), 564 (1.21), 882 (−0.41). At q = (5/6, 1/6, −1/6), which stands for 3.7% of the zone: 125 (−2.51), 142 (0.91), 179 (0.42), 207 (0.17), 231 (−1.86), 244 (−0.38), 246 (−5.33), 287 (0.78), 321 (2.16), 327 (0.50), 360 (1.22), 373 (0.10), 375 (2.43), 391 (1.05), 454 (3.86), 521 (0.57), 544 (0.51), 878 (−0.20). At q = (5/6, 1/6, −1/2), which stands for 3.7% of the zone: 128 (−2.66), 154 (1.67), 163 (−0.36), 184 (0.78), 238 (−2.48), 255 (−0.74), 267 (−2.64), 289 (1.17), 298 (0.67), 336 (1.25), 365 (0.74), 367 (0.45), 379 (1.00), 383 (2.28), 454 (3.69), 525 (0.50), 542 (0.59), 877 (−0.21). At q = (5/6, 1/6, 1/6), which stands for 3.7% of the zone: 143 (0.70), 150 (1.02), 176 (−0.96), 193 (1.22), 223 (−2.17), 248 (−0.63), 257 (−5.29), 293 (0.01), 311 (3.02), 334 (0.38), 358 (−0.02), 362 (1.82), 381 (2.48), 394 (0.98), 451 (3.81), 527 (0.80), 541 (0.25), 878 (−0.20). At q = (1/3, 1/3, 1/6), which stands for 3.7% of the zone: 75 (−12), 126 (0.33), 162 (−1.25), 196 (−0.52), 220 (−0.34), 234 (1.47), 243 (−2.40), 283 (−1.60), 291 (1.28), 336 (−0.47), 364 (0.13), 374 (1.37), 389 (1.59), 412 (1.46), 457 (1.93), 512 (1.83), 562 (2.10), 883 (−0.47). At q = (1/3, 1/3, −1/2), which stands for 3.7% of the zone: 109 (−4.98), 126 (0.23), 147 (−2.36), 154 (0.15), 226 (0.28), 235 (−1.61), 261 (−0.05), 269 (−1.67), 298 (1.45), 340 (−1.18), 362 (0.65), 381 (3.02), 398 (1.76), 399 (0.54), 457 (1.94), 521 (1.54), 550 (1.92), 883 (−0.48). At q = (1/3, 1/3, −1/6), which stands for 3.7% of the zone: 92 (−6.31), 121 (−0.02), 156 (−2.84), 187 (−0.62), 216 (1.35), 237 (−3.05), 256 (0.43), 276 (−2.80), 304 (1.26), 336 (−1.26), 350 (0.41), 377 (2.41), 395 (1.75), 418 (1.53), 455 (1.67), 523 (1.97), 546 (2.00), 883 (−0.48). At q = (0, 1/3, 1/6), which stands for 3.7% of the zone: 104 (−0.45), 106 (−0.46), 154 (−1.15), 186 (−0.58), 200 (0.36), 239 (0.44), 241 (−3.58), 271 (−3.19), 295 (1.05), 336 (−0.51), 365 (0.28), 382 (2.60), 400 (1.59), 422 (1.57), 457 (1.19), 518 (2.26), 555 (2.26), 884 (−0.53). At q = (0, 1/3, 1/2), which stands for 1.9% of the zone: 112 (1.12), 116 (0.56), 139 (−1.09), 157 (0.51), 222 (−1.79), 234 (−0.57), 246 (−1.41), 270 (−1.49), 292 (1.21), 336 (0.12), 371 (0.89), 373 (2.59), 406 (0.44), 406 (1.52), 460 (1.39), 533 (2.02), 544 (2.09), 884 (−0.54). At q = (2/3, 1/3, −1/6), which stands for 3.7% of the zone: 108 (−8.73), 143 (−0.14), 187 (−0.30), 194 (−1.17), 227 (−0.72), 245 (−3.75), 260 (0.94), 283 (−0.73), 306 (1.91), 339 (0.58), 343 (−0.43), 363 (1.62), 386 (1.22), 399 (0.88), 461 (2.47), 522 (1.49), 537 (1.68), 880 (−0.34). At q = (2/3, 1/3, −1/2), which stands for 3.7% of the zone: 128 (−2.00), 141 (−0.42), 170 (−1.81), 175 (−2.00), 234 (−0.67), 252 (−2.02), 268 (0.27), 279 (−0.57), 303 (1.30), 340 (0.12), 347 (−1.24), 375 (1.96), 383 (1.27), 391 (2.38), 459 (2.46), 523 (1.11), 538 (1.61), 880 (−0.35). At q = (2/3, 1/3, 1/6), which stands for 3.7% of the zone: 123 (−5.73), 154 (1.34), 174 (−1.55), 194 (−1.11), 235 (0.25), 244 (−4.16), 249 (1.84), 283 (−0.17), 290 (0.69), 352 (0.51), 357 (0.04), 371 (1.32), 372 (0.99), 394 (1.27), 461 (2.76), 517 (1.09), 544 (1.76), 880 (−0.34). At q = (1, 1/3, −1/6), which stands for 3.7% of the zone: 150 (−1.28), 165 (−0.35), 178 (−0.58), 217 (−2.35), 235 (1.03), 241 (0.74), 251 (−6.81), 274 (−0.71), 294 (2.86), 346 (0.56), 360 (2.47), 366 (−0.37), 376 (1.62), 382 (0.44), 473 (2.81), 519 (0.98), 526 (1.51), 879 (−0.27). At q = (1, 1/3, −1/2), which stands for 1.9% of the zone: 125 (−2.82), 156 (1.72), 196 (−2.62), 202 (−0.48), 250 (1.16), 250 (0.02), 258 (−5.46), 289 (0.17), 307 (1.62), 323 (0.73), 343 (−0.77), 364 (0.62), 378 (2.55), 384 (1.43), 471 (2.59), 524 (1.22), 527 (1.29), 878 (−0.28). At q = (1/2, 1/2, −1/6), which stands for 3.7% of the zone: 95 (−9.25), 158 (−0.21), 169 (0.26), 181 (−1.53), 222 (−2.10), 254 (−0.13), 269 (0.30), 285 (−1.76), 293 (1.91), 340 (−0.22), 354 (−1.98), 366 (2.00), 388 (1.87), 399 (1.20), 456 (1.71), 514 (2.03), 544 (2.18), 881 (−0.41). At q = (1/2, 1/2, 1/2), which stands for 1.9% of the zone: 121 (−4.64), 137 (−0.06), 151 (−4.77), 167 (1.54), 223 (−2.20), 256 (2.42), 268 (−2.94), 284 (−0.90), 314 (1.97), 330 (−2.68), 370 (1.31), 372 (2.08), 383 (−0.09), 389 (3.03), 457 (1.96), 510 (1.57), 544 (2.01), 881 (−0.41). At q = (1/6, 1/2, 1/6), which stands for 3.7% of the zone: 117 (−4.15), 152 (−0.75), 170 (0.68), 199 (−0.62), 229 (−1.69), 249 (0.63), 253 (−3.43), 275 (−0.78), 292 (1.40), 333 (−0.14), 358 (0.19), 374 (0.87), 384 (1.40), 398 (1.36), 463 (1.45), 519 (2.13), 538 (2.22), 882 (−0.40). At q = (1/6, 1/2, −1/2), which stands for 3.7% of the zone: 122 (−1.13), 143 (−0.92), 162 (0.61), 180 (−0.92), 241 (−1.35), 248 (−1.65), 269 (−1.69), 277 (−0.06), 304 (1.70), 328 (−0.10), 354 (−1.20), 373 (1.52), 385 (2.46), 386 (1.21), 465 (1.64), 520 (1.87), 538 (2.03), 881 (−0.42). At q = (1/6, 1/2, −1/6), which stands for 3.7% of the zone: 135 (−1.35), 148 (−0.86), 174 (0.04), 186 (−1.14), 231 (0.42), 242 (−3.05), 259 (−0.98), 266 (−3.51), 289 (1.78), 350 (1.00), 365 (0.78), 368 (0.21), 381 (1.51), 397 (1.50), 466 (1.46), 519 (2.07), 533 (2.15), 881 (−0.41).", "In DFT the crystal has no imaginary mode at the wavevectors that were calculated for these numbers, near the volume that zero-point motion gives it. It is stable throughout the zone in the learned potentials PET-OMAD, PET-MAD and PET-OMat, on structures that the potentials relaxed and DFT didn't. Left out are defects, melting and other changes of phase, and any anharmonicity beyond the modes' shift with strain.", "A separate calculation of its harmonic spectrum, by frozen waves, found no imaginary mode at its own wavevectors."]}, "run_times": {"this_property": ["The learned potential PET-OMAD, relaxation, and quasi-harmonic phonons in supercells (6-atom unit cell): 2.0 min on 4 vCPUs (Intel Xeon).", "The learned potential PET-MAD, relaxation, and quasi-harmonic phonons in supercells (6-atom unit cell): 2.0 min on 4 vCPUs (Intel Xeon).", "The learned potential PET-OMat, relaxation, and quasi-harmonic phonons in supercells (6-atom unit cell): 1.8 min on 4 vCPUs (Intel Xeon).", "r²SCAN single point, 836 runs: from 3 s (6 atoms, 300 k-points) to 82 s (24 atoms, 40 k-points) on 4 vCPUs, summing to 5.8 h.", "r²SCAN single point, 1976 runs (36 atoms): from 7 s (20 k-points) to 40 s (24 k-points) on 16 vCPUs, summing to 7.0 h.", "Together these used 136 vCPU-hours."]}}